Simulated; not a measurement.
{"formula": "AgF", "space_group": "Fm-3m", "property": "relaxed structure and ground state", "method": {"name": "r²SCAN0", "program": "dft", "in_general": "The crystal is relaxed with density functional theory in a plane-wave PAW code, using r²SCAN0, a hybrid of r²SCAN with a quarter of exact exchange, with spin. DFT starts from a learned potential's guess (PET-MAD or PET-OMat) where that lies near the starting structure, and from the starting structure too where the guess goes far. A few collinear magnetic orders are tried wherever a moment survives, and the relaxation keeps the starting symmetry unless such an order lowers it. All this is at 0 K, for perfectly ordered crystals, without zero-point energy, spin–orbit coupling, a Hubbard U or long-range dispersion forces. Here r²SCAN relaxes each crystal first and searches its magnetic orders. r²SCAN0 then relaxes it again on a coarser k-mesh, and its energy is corrected to the usual mesh by the change that r²SCAN shows between the two. In HSE06, where we tested it, that leaves an error of about 2 meV per atom in an insulator, and up to 20 in a metal. Where both functionals give a crystal no moments and a gap of over 0.15 eV, and r²SCAN shows that the coarser mesh displaces its structure, that is corrected in the same way."}, "structure": {"cell": {"a": 4.921}, "sites": [["Ag", "4a", 0, 0, 0], ["F", "4b", 0.5, 0.5, 0.5]], "relaxed_in": "r²SCAN0", "starting_structure": "a measured one from the Crystallography Open Database", "before_relaxation": {"space_group": "Fm-3m", "cell": {"a": 4.92}, "sites": [["Ag", "4a", 0, 0, 0], ["F", "4b", 0.5, 0.5, 0.5]]}}, "values": {"volume_Å3_per_atom": 14.9, "density_g_per_cm3": 7.07, "formation_energy_eV_per_atom": -1.248, "band_gap_eV": 2.43, "least_direct_gap_eV": 4.11, "magnetic_order": "none"}, "measured": ["Measured at an unlisted temperature: a = 4.920 Å (Wyckoff, Crystal Structures, volume 1, 1963; COD 9008598). The relaxed volume is 0.1% larger."], "notes_on_the_results": {"notes": ["Relaxed AgF: space group Fm-3m, 2 atoms in the primitive cell, 14.90 Å³ per atom, 7.07 g/cm³", "Neighbours: Ag has 6 F at 2.46 Å [AgF₆ octahedron]. F has 6 Ag at 2.46 Å. The shortest Ag–Ag distance is 3.48 Å.", "Formation energy: −1.248 eV per atom, from fcc Ag (space group Fm-3m) and F₂ molecules.", "Magnetism: no moments. No lower state with moments came from a search in r²SCAN, or from a start with high spins in r²SCAN0.", "r²SCAN0 began from r²SCAN's result, and ran on a coarser k-mesh. r²SCAN makes this crystal a metal, unlike r²SCAN0, so it can't correct the energy for that mesh, which may leave it off by up to about 20 meV per atom.", "r²SCAN had relaxed the crystal to 14.90 Å³ per atom.", "Band gap (r²SCAN0): 2.43 eV, indirect, from L to Γ. The least direct gap is 4.11 eV, at Γ. On this structure r²SCAN has no gap."]}, "run_times": {"this_calculation": ["r²SCAN single point, 9 runs: from 1 s (2 atoms, 9×9×9 k-mesh, light settings) to 12 s (4 atoms, 432 k-points, spin-polarised, light settings) on 4 vCPUs (Intel Xeon), summing to 35 s.", "r²SCAN relaxation, 2 runs (2 atoms): 5 s (14×14×14 k-mesh, 3 steps) and 6 s (19×19×19 k-mesh, 2 steps) on 4 vCPUs (Intel Xeon).", "r²SCAN0 single point, 5 runs (2 atoms): from 3 s (8×8×8 k-mesh) to 71 s (11×11×11 k-mesh, spin-polarised) on 16 vCPUs (Intel Xeon), summing to 2.3 min.", "PBEsol+U single point (2 atoms, 5×5×5 k-mesh, spin-polarised): 1 s on 4 vCPUs (Intel Xeon).", "r²SCAN0 relaxation (2 atoms, 11×11×11 k-mesh, 2 steps): 22 s on 16 vCPUs (Intel Xeon).", "r²SCAN single point with band energies, 3 runs (2 atoms, 11×11×11 k-mesh): from 1 s (bands at 16 k-points) to 6 s (bands at 692 k-points) on 4 vCPUs (Intel Xeon), summing to 13 s.", "r²SCAN0 single point with band energies (2 atoms, 8×8×8 k-mesh, bands at 1 k-point): 5 s on 16 vCPUs (Intel Xeon).", "Together these used 49 vCPU-minutes."]}}